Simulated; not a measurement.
{"title": "On bare anatase TiO₂(101), one Ti atom takes 2 acnac", "sort": "removal by an acid", "process": "A model of a step in thermal atomic layer etching. Materials and reagents are varied systematically, so this pair needn't be a known or workable etch.", "surface": "bare anatase TiO₂(101). The reacting atom is one of the top Ti atoms, chosen for its low coordination. It starts with 5 O as neighbours.", "notation": "Each energy is that of its equation's right side less the left, so it's negative where energy is released. What isn't in square brackets is a gas. acnac is 4-iminopent-2-en-2-olate.", "series": [{"series": "On oxides, a metal atom takes 2 acnac", "what_changes": "the surface", "here": "bare anatase TiO₂(101)"}, {"series": "On bare anatase TiO₂(101), one Ti atom takes 2 of an anionic ligand", "what_changes": "the ligand", "here": "acnac"}, {"series": "On bare anatase TiO₂(101), one Ti atom takes one acnac after another", "what_changes": "their number", "here": 2}], "method": {"slab": "The slab was cut from the bulk crystal, with 4 corrugated layers, of which the lowest is held. Its back is bare and relaxed. For this record DFT relaxed all but the 48 held atoms of the slab's 192 (Ti₆₄O₁₂₈), in a periodic cell of 12.73 by 12.73 Å at 107° (1.55 nm²) that is 32.5 Å high.", "dft": "Plane-wave PAW DFT in our DFT code, with a cutoff of 570 eV (around which the plane waves fade out), the Γ point alone, Gaussian smearing of 0.02 eV and a dipole correction. Each gas is one molecule in a box, at the same cutoff. Structures were converged on r²SCAN+rVV10's own forces, to 0.03 eV/Å unless a doubt says otherwise, by our optimiser, in which a learned potential only chooses the next point. Each energy is then a single point with a search for lower electronic states, magnetic ones included. The values in HSE06-D3(BJ), rev-vdW-DF2, RPBE and ωB97M-V are such single points on r²SCAN+rVV10's structures, and not those methods' own minima or saddles. RPBE has no dispersion term, so can put a state that dispersion binds, as it does a large adsorbed molecule, far too high.", "search": "Each changed surface was searched with the potential PET-MAD-S 1.6, learned from r²SCAN without spin, with D3(BJ) added, in 432 relaxations from random starts, short hot dynamics, ligands placed anew, hops of anions and hops of protons. Only forms in which every ligand is whole and bonded to the reacting atom, and no other metal atom has moved by over 1.6 Å, were counted. Those counts include a deeper search, from new starts and with more moves of anions, for the surface with 1 acnac on its Ti atom and 1 H on its O atoms and the surface with 2 acnac on its Ti atom and 2 H on its O atoms. More starts were then made from these states' forms and their relatives' (with other ligands, or more or fewer, on this slab or a like one), and most were first relaxed and ranked with a second learned potential. Such a start led DFT to the given form of [the surface with 2 acnac on its Ti atom and 2 H on its O atoms]. This record's counts and times leave out that ranking, and the starts that weren't kept. Molecules' shapes and spins were searched with the learned potential OrbMol-v2. DFT relaxed the lowest one or few of each, and its own lowest is given. A lower form may exist."}, "known_errors": ["This sort missed our check against whether acetylacetone etches oxide powders continuously, a little or not at all, which tests only an order. Over 9 cases, the energy of an atom's whole removal from one flat face in r²SCAN+rVV10 put 7 of 20 like pairs (35%) in the measured order, where the mark was 75% and chance gives 50%. So these energies alone don't tell which oxides an acid etches. No other acid was tested. Split afterwards, 4 of 6 pairs of one valence were right, but only 3 of the other 14. The likely reason is that these energies lack the entropy of the gas that is used up, and so favour a metal that takes more ligands.", "A search with twice the effort and another seed led DFT to a form of one of the changed surfaces over 0.1 eV lower in 11 of 46 repeated cases (by up to 1.33 eV). Those repeats were made without any deeper search. On halides, slabs with 1.5 to 2.1 times the atoms changed 12 cases' energies by 0.076 eV on average (2.1% of their mean size), and by at most 0.22. VASP, on the same structures and where it found the same total moments, changed 26 cases' energies by 0.035 eV on average (1.3% of their mean size), and by at most 0.18. A finer k-mesh changed 24 cases' energies by 0.007 eV on average (0.2% of their mean size), and by at most 0.08.", "With two or more ligands on the atom, one search alone can miss a far lower form. ", "Molecules and crystals passed our check of the changes between like cases, against measured or tabulated enthalpies, which include the vibrations that these energies lack. r²SCAN+rVV10's mean errors, with their shares of the enthalpies' mean size, were 0.17 eV (5%) for 19 sublimations of halides, 0.10 eV (9%) for 13 gaseous dimers and adducts, 0.31 eV (33%) for 9 gas reactions that each exchange two to four F for Cl (half of it from InF₃ alone) and 0.33 eV (35%) for 4 reactions that form gaseous acetylacetonates. In the first two groups its values mostly lie above the enthalpies. On r²SCAN+rVV10's structures the four shares were 4, 8, 50 and 52% in HSE06-D3(BJ); 11, 10, 39 and 46% in rev-vdW-DF2; 43, 42, 41 and 53% in RPBE; 4, 5, 35 and 24% in ωB97M-V.", "Energies are electronic ones, extrapolated to no smearing, with no zero-point, thermal or entropy terms and no spin–orbit coupling. They hold for this slab and coverage, and the slab's size wasn't varied for this case.", "These are differences between minima. No barrier was calculated, nor any decomposition of the ligands, and each gas is the one written molecule, though some would condense or form larger ones."], "values": [{"quantity": "energy to take up the last ligand from its acid", "definition": "[the surface with 1 acnac on its Ti atom and 1 H on its O atoms] + Hacnac → [the surface with 2 acnac on its Ti atom and 2 H on its O atoms]", "eV": {"r²SCAN+rVV10": -0.86, "HSE06-D3(BJ)": -0.81, "rev-vdW-DF2": -0.65, "ωB97M-V": -0.86}}], "notes": ["In the search for the surface with 1 acnac on its Ti atom and 1 H on its O atoms, the learned potential met a form 0.23 eV below its own lowest, in which a proton went back to a ligand or to a metal atom, and which DFT didn't calculate. That form was passed over, so the state may be metastable.", "With 1 acnac, 1 of the surface's own O has changed site. That state's energy includes this, on which the methods can differ much.", "In the search for the surface with 2 acnac on its Ti atom and 2 H on its O atoms, the learned potential met a form 0.54 eV below the given one, in which a ligand was no longer bonded to the reacting atom, and which DFT didn't calculate. That form was passed over, so the state may be metastable.", "With 2 acnac, the Ti atom has moved 2.4 Å from its site, and is already partly removed."], "states": {"about": "All of these are r²SCAN+rVV10's, unless a key names another method. An atom's number is its place in the cell, and a bonded neighbour is any atom within about 1.3 times the sum of the covalent radii. A slab's gap and edges are those of the whole thin slab at its k-points, surface states and underside included, so they aren't the material's own. The dipole is the whole cell's, and is positive where its positive end is on top. Numbers differ from state to state. Positions are those of the reacting atom, its ligands and their bonded neighbours, or of the atoms around a vacancy, with the vacuum along +z.", "each": [{"state": "the starting surface", "formula": "Ti₆₄O₁₂₈", "bonded_neighbours_Å": {"Ti181": "O149 1.77, O189 1.82, O173 1.97, O175 1.97, O164 2.03"}, "bonds_that_tie_it_to_the_surface_Å": {"Ti181": [1.77, 1.82, 1.97, 1.97, 2.03]}, "bader_charges_e": {"Ti181": 2.29}, "gap_eV": {"r²SCAN+rVV10": 2.84, "HSE06-D3(BJ)": 3.98}, "band_edges_from_the_vacuum_eV": {"r²SCAN+rVV10": {"highest_filled": -7.83, "lowest_empty": -4.99}, "HSE06-D3(BJ)": {"highest_filled": -8.55, "lowest_empty": -4.58}}, "dipole_e_Å": 0.01, "positions_Å": "O149 4.03 8.75 16.42; O164 6.37 7.03 17.39; O173 4.08 6.37 18.14; O175 6.32 9.41 18.14; Ti181 4.79 8.19 17.92; O189 3.51 9.14 18.80"}, {"state": "the surface with 1 acnac on its Ti atom and 1 H on its O atoms", "formula": "Ti₆₄C₅H₉NO₁₂₉", "other_starts_relaxed_by_dft_lie_higher_by_eV": [0.29, 0.29, 0.35, 0.39], "bonded_neighbours_Å": {"Ti181": "O164 1.87, O149 1.91, O175 1.92, O173 1.96, O194 2.10, N200 2.08", "H193": "O189 0.97"}, "bonds_that_tie_it_to_the_surface_Å": {"Ti181": [1.87, 1.91, 1.92, 1.96]}, "ligands'_bonds_to_metal_atoms_Å": ["acnac: O194–Ti157 2.19, O194–Ti181 2.10, N200–Ti181 2.08"], "rise_from_its_starting_place_Å": 0.1, "bader_charges_e": {"Ti181": 2.34, "O194": -1.26, "N200": -1.3, "sum over the ligands": -0.52}, "gap_eV": {"r²SCAN+rVV10": 1.94, "HSE06-D3(BJ)": 2.8}, "dipole_e_Å": 0.72}, {"state": "the surface with 2 acnac on its Ti atom and 2 H on its O atoms", "formula": "Ti₆₄C₁₀H₁₈N₂O₁₃₀", "other_starts_relaxed_by_dft_lie_higher_by_eV": [0.52, 0.69, 0.69, 1.01, 1.05, 1.12], "bonded_neighbours_Å": {"Ti181": "O189 1.79, O195 1.89, O173 2.01, O187 2.02, O210 2.15, N216 2.06", "H193": "O149 0.98", "H194": "O175 0.97"}, "bonds_that_tie_it_to_the_surface_Å": {"Ti181": [1.79, 2.01, 2.02]}, "ligands'_bonds_to_metal_atoms_Å": ["acnac: O195–Ti181 1.89, N201–Ti182 2.15", "acnac: O210–Ti179 2.21, O210–Ti181 2.15, N216–Ti181 2.06"], "rise_from_its_starting_place_Å": 1.61, "bader_charges_e": {"Ti181": 2.32, "O195": -1.23, "N201": -1.3, "O210": -1.28, "N216": -1.31, "sum over the ligands": -1.07}, "gap_eV": {"r²SCAN+rVV10": 1.87, "HSE06-D3(BJ)": 2.74}, "band_edges_from_the_vacuum_eV": {"r²SCAN+rVV10": {"highest_filled": -5.54, "lowest_empty": -3.67}, "HSE06-D3(BJ)": {"highest_filled": -6.02, "lowest_empty": -3.28}}, "dipole_e_Å": 1.13, "positions_Å": "O149 3.98 8.80 16.46; O173 3.96 6.45 17.90; O175 6.38 9.50 18.27; Ti179 2.54 5.02 17.94; Ti181 3.17 7.32 19.53; Ti182 -0.44 9.75 18.15; O187 1.50 6.50 18.76; O189 3.17 8.98 18.88; H193 4.10 7.91 16.85; H194 5.44 9.34 18.16; O195 2.36 7.70 21.19; C196 1.56 7.50 22.20; C197 2.14 6.74 23.35; C198 0.27 7.95 22.21; C199 -0.40 8.61 21.12; C200 -1.90 8.60 21.18; N201 0.20 9.19 20.12; H202 3.06 7.22 23.68; H203 2.41 5.74 23.02; H204 1.44 6.67 24.18; H205 -0.34 7.69 23.06; H206 -2.22 9.02 22.13; H207 -2.26 7.56 21.17; H208 -2.35 9.15 20.36; H209 1.21 9.17 20.22; O210 3.21 5.23 20.04; C211 3.88 4.63 20.98; C212 3.39 3.29 21.39; C213 5.00 5.20 21.57; C214 5.64 6.38 21.12; C215 7.07 6.58 21.53; N216 5.07 7.26 20.34; H217 3.89 2.93 22.28; H218 3.56 2.58 20.57; H219 2.31 3.33 21.55; H220 5.52 4.60 22.31; H221 7.40 7.61 21.38; H222 7.69 5.93 20.91; H223 7.22 6.29 22.57; H224 5.71 8.00 20.04"}, {"state": "Hacnac", "formula": "C₅H₉NO", "bonded_neighbours_Å": {"H1": "N8 1.02"}, "bader_charges_e": {"H1": 0.51, "O2": -1.21, "N8": -1.28}}]}, "run_times": ["r²SCAN+rVV10 relaxation in our DFT code, with the learned potential PET-MAD choosing the steps, 14 runs (192 to 224 atoms): 134 to 1,077 s each on 16 vCPUs (AMD EPYC, AMD EPYC 9755, Intel Xeon).", "r²SCAN+rVV10 single point in our DFT code, with a search for lower electronic states, 14 runs (192 to 224 atoms): 296 to 1,056 s each on 16 vCPUs (AMD EPYC, AMD EPYC 9755, Intel Xeon, Intel Xeon 6975P-C).", "search for low forms with the learned potential PET-MAD and D3(BJ), 6 runs (195 to 224 atoms): 2,703 to 7,698 s each on 16 vCPUs (AMD EPYC, Intel Xeon).", "search for low forms with the learned potential PET-MAD and D3(BJ) (192 atoms): 4,160 s on 32 vCPUs (AMD EPYC).", "rev-vdW-DF2 single point in our DFT code, with a search for lower electronic states, 3 runs (192 to 224 atoms): 201 to 285 s each on 16 vCPUs (AMD EPYC, AMD EPYC 9755).", "RPBE single point in our DFT code, with a search for lower electronic states, 3 runs (192 to 224 atoms): 87 to 230 s each on 16 vCPUs (AMD EPYC, AMD EPYC 9755, Intel Xeon).", "HSE06-D3(BJ) single point in our DFT code, with a search for lower electronic states (192 atoms): 30 s on one H200.", "ωB97M-V single point in our DFT code, with a search for lower electronic states (192 atoms): 55 s on one H200.", "HSE06-D3(BJ) single point in our DFT code, with a search for lower electronic states, 2 runs (208 to 224 atoms): 32 to 33 s each on one H100.", "ωB97M-V single point in our DFT code, with a search for lower electronic states, 2 runs (208 to 224 atoms): 85 to 90 s each on one H100.", "search for a molecule's low forms with the learned potential OrbMol-v2 (16 atoms): 68 s on 8 vCPUs (Intel Xeon).", "r²SCAN+rVV10 relaxation of a molecule in our DFT code, with the learned potential OrbMol-v2 choosing the steps (16 atoms): 30 s on 16 vCPUs (AMD EPYC).", "r²SCAN+rVV10 single point of a molecule in our DFT code, with a search for lower electronic states (16 atoms): 53 s on 8 vCPUs (AMD EPYC).", "rev-vdW-DF2 single point of a molecule in our DFT code, with a search for lower electronic states (16 atoms): 33 s on 8 vCPUs (AMD EPYC).", "RPBE single point of a molecule in our DFT code, with a search for lower electronic states (16 atoms): 18 s on 8 vCPUs (AMD EPYC).", "HSE06-D3(BJ) single point of a molecule in our DFT code, with a search for lower electronic states (16 atoms): 19 s on one H200.", "ωB97M-V single point of a molecule in our DFT code, with a search for lower electronic states (16 atoms): 20 s on one H200."]}